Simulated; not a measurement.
{"formula": "TlCo2S2", "space_group": "I4/mmm", "property": "magnetic ground state among collinear orders", "method": {"name": "r²SCAN", "program": "dft", "known_error": "On metals of V to Ni other than oxides and halides in our tests, it told rightly whether a magnet has a net moment or is an antiferromagnet in 82 of 96, made strong magnets' net moments 14% too large on average, and gave moments to 13 of 22 that have no magnetic order. Its competing phases and elements may have used one too. Put on one zero, their energies agreed within 0.13 meV per atom in nine of ten, but about one magnetic run in fifty ended in another state."}, "notes": ["The moments are spins alone, and a site's is that within a sphere whose radius is about 0.4 of its atom's shortest bond.", "The values with spin–orbit coupling rest on a further run, with no atom moved and the spins started along c. All the others leave it out.", "r²SCAN can give a metal moments that are too large, or that the real one lacks, and can choose the wrong order.", "r²SCAN puts the magnetic metals Cr, Fe and Co too low in energy beside many of their compounds, so this crystal's energy above the hull may be too high."], "caution": "Some of these results are doubtful; see the notes after them.", "values": {"magnetic_order": "antiferromagnetic", "kind_of_order_is_decided_in_this_method": true, "net_moment_μB_per_formula_unit": 0.0, "site_moments_μB": {"Co": [2.17, -2.17], "S": [0.2, -0.2]}, "with_spin_orbit": {"sizes_of_spin_moments_μB": {"Co": 2.15, "S": 0.19}}, "without_it_on_the_same_k_points": {"sizes_of_spin_moments_μB": {"Co": 2.16, "S": 0.19}}, "list_of_orders": [{"order": "the ground state's order (spins opposed in none of the Co–Co pairs at 2.58 Å and all at 7.05 Å)", "energy_meV_per_magnetic_atom": -8.4}, {"order": "parallel spins", "energy_meV_per_magnetic_atom": 0}, {"order": "spins opposed in half of the Co–Co pairs at 2.58 Å and half at 7.05 Å", "energy_meV_per_magnetic_atom": 118}, {"order": "spins opposed in half of the Co–Co pairs at 2.58 Å and none at 7.05 Å", "energy_meV_per_magnetic_atom": 157}, {"order": "spins opposed in all of the Co–Co pairs at 2.58 Å and none at 7.05 Å", "energy_meV_per_magnetic_atom": 265}]}, "measured": ["The measured magnetic order is ferromagnetic, at low temperature (quoted by Taskesen et al., Chemistry of Materials, 2025).", "The measured net moment is 1.64 μB per formula unit, from the saturation magnetisation (from a paper on the web site aminer.cn).", "A real order can be non-collinear, or repeat over a longer distance than any of the few arrangements that are calculated.", "A measured moment includes the orbital part, which a calculation without spin–orbit coupling leaves out.", "Measured: net moment 0.328 μB/atom (from the saturation magnetisation)."], "structure": {"cell": {"a": 3.656, "c": 14.092}, "sites": [["Tl", "2a", 0, 0, 0], ["Co", "4d", 0, 0.5, 0.25], ["S", "4e", 0, 0, 0.3514]], "relaxed_in": "r²SCAN", "starting_structure": "a measured one from the Crystallography Open Database"}, "ground_state": {"method": "r²SCAN", "program": "dft", "energy_above_hull_meV_per_atom": 54}, "notes_on_the_results": {"notes": ["By their coarse meshes of k-points, the list's energies can be several meV off.", "Its cell's c ends 9% longer than in the measured structure from which it began, which is beyond the usual error.", "Spins are parallel out to 5.78 Å, and opposed in all of the Co–Co pairs at 7.05 Å and in none at 7.31 Å. The spins form alternating (001) layers, 7.0 Å apart.", "This is the lowest state found from 27 collinear starts. The list's distances and energies, per Co, are from rougher runs with fewer k-points, on one structure close to the final one. With the two compared states relaxed and with the full k-points, this state lies 7.7 meV per Co below parallel spins. The list leaves out further states, from +266 up."]}}